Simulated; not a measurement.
{"property": "how strain changes a hop's barrier", "host": "zinc-blende ZnS", "formula": "ZnS", "defect": "Cu on a site of Zn paired with a vacancy of Zn", "symbol": "Cu_Zn–v_Zn", "method": "Plane-wave PAW DFT, in a supercell of 256 sites with one k-point away from Γ, Gaussian smearing of 0.01 eV and no symmetry, at 0 K and without vibrations, dispersion or spin–orbit coupling. The starts are the lowest form and the highest saddle of the lowest path for long-range travel that a search with elastic bands had found in r²SCAN, without strain and with an older build. That path keeps the vacancy within 5.3 Å of the guest. r²SCAN relaxed the atoms to 0.005 eV/Å without strain, and to 0.01 at each strain of the series. The saddle, to twice those forces, came from a minimum-mode search that tested its curvature and order once but not its ends, and was mostly followed by relaxations across that mode and our own Newton steps along it. HSE06 and PBEsol each moved the atoms again, without strain. Each method has its own lattice and elastic constants, and its cutoff's middle is 450 eV in r²SCAN, 390 eV in HSE06 and 390 eV in PBEsol. Each relaxed cell was searched for lower electronic states, with an open shell's net spin held. A strained one starts from the unstrained structure and magnetic order, so another form may come lower under strain. Dipoles come from the stress less the perfect supercell's, averaged over the defect's own symmetry. Charged formation energies have Kumagai and Oba's correction, with r²SCAN's static permittivity and its slope in the strain. Their dipoles take the band edge's own slope, in place of the program's estimated offset. A barrier is a plain difference of energies.", "known_error": "This kind missed its check against measurements. The main methods missed five measured migration volumes, all small, by 93% of their mean size on average. Only one was in a host with a gap, germanium, where r²SCAN has the right sign but over twice the size. No saddle's anisotropy was checked. A migration volume can depend on the supercell's size, mostly in oxides and Ge. In r²SCAN a larger supercell changed 13 of 77 migration volumes by over 10% and 0.5 Å³, with a median of 19% among those. Ten of them were among the 32 in oxides, and two among the five in Ge.", "definitions": "Strain and stress are positive in tension. The conventional cell's a lies along x and its b in the plane of x and y, and tensors are listed as xx, yy, zz, yz, xz and xy. The elastic dipole is minus the formation energy's slope in the strain, with the atoms' chemical potentials fixed. The relaxation volume is that energy's slope in the pressure, where 1 Å³ is 6.24 meV/GPa. It's the crystal's change of volume at a fixed number of sites. An atom's listed neighbours are only its nearest, and may leave out bonds that are over about a tenth longer. So these volumes and the series leave out the new site that a vacancy's atom may take elsewhere, which its formation volume and enthalpy would include. A charged defect's values depend on where its electrons go, and have the Fermi level tied to the valence band's top unless they name the conduction band. Where a strain splits either edge, dipoles and slopes take its mean. The barrier is the saddle's energy over the lowest form's, which needn't lie beside it, and leaves out the defect's formation. The migration dipole is the saddle's less the mean over the lowest form's orientations, and a positive migration volume means that pressure raises the barrier. Under biaxial strain the crystal is a film on the named plane with a free face, and under uniaxial stress a bar along the named direction with free sides, both by linear elasticity. Slopes are for the printed orientation under each equivalent plane or direction. The series takes at each sign the one that lowers the energy most, as if the defect could turn, and does so for the form and the saddle separately, so it gives the easiest copy of this hop, which needn't be enough for long-range travel. The barrier's slopes hold only while a strain splits the lowest form's orientations by less than kT.", "notes": ["This charge needn't be the stable one at a given Fermi level.", "The series changes the barrier by more than the margin at which the search met another saddle on this path. No such rival was strained, so at the larger strains this needn't be the barrier to travel.", "At a biaxial strain of -2% in r²SCAN, the saddle may have changed its form, as its energy is 106 meV lower than the stresses account for.", "At a biaxial strain of +1% in r²SCAN, the saddle may have changed its form, as an atom moved 0.16 Å and its energy is 49 meV lower than the stresses account for.", "At some strains the program doubted the state or energy of the saddle (changed_orbitals)."], "host_crystal": {"space_group": "F-43m", "a_b_c_Å": {"r²SCAN": [5.39, 5.39, 5.39], "HSE06": [5.425, 5.425, 5.425], "PBEsol": [5.357, 5.357, 5.357]}, "volume_per_atom_Å3": {"r²SCAN": 19.58, "HSE06": 19.96, "PBEsol": 19.21}, "bulk_modulus_GPa": {"r²SCAN": 79, "HSE06": 75, "PBEsol": 79}, "elastic_constants_in_r²SCAN_GPa": {"C11": 107, "C12": 64, "C44": 50}, "band_gap_eV": {"r²SCAN": 2.71, "HSE06": 3.28, "PBEsol": 2.09}, "gap_under_pressure_meV_per_GPa": {"r²SCAN": 58.5, "HSE06": 63.2, "PBEsol": 54.6}}, "lowest_form": {"charge": -2, "net_spin_μB": 1, "structure_in_r²SCAN": {"point_group_within_0.04_Å": "m", "in_words": "One Cu has 4 S at 2.20 to 2.35 Å, and lies on a site of Zn, which in the perfect crystal has 4 neighbours at a mean 2.33 Å. A site of Zn, which in the perfect crystal has 4 neighbours at a mean 2.33 Å, is empty, with 3 S at 2.23 to 2.24 Å and 1 S at 2.44 Å from its middle. The largest moments, in μB, are 0.37 on Cu, 0.34 on S and 0.11 on S.", "nearest_atoms_Å": ["Cu 1.34 -1.34 -0.03", "S 0.09 -0.09 -1.33", "S -2.62 2.62 -1.28", "S -2.62 0.03 1.32", "S -0.03 2.62 1.32", "S 2.66 -2.66 -1.32", "S 0.03 -2.69 1.38", "S 2.69 -0.03 1.38"]}, "Bader_charges_and_volumes_in_r²SCAN": "Cu +0.68 e and 13.5 Å³; the perfect host's S -0.97 e and 26.1 Å³; the perfect host's Zn +0.97 e and 13.1 Å³", "elastic_dipole_eV": {"r²SCAN": [-5.7, -5.7, -4.7, -0.5, 0.5, 1.4], "HSE06": [-4.2, -4.2, -3.2, -0.2, 0.2, 1.2], "PBEsol": [-7.0, -7.0, -6.1, -0.6, 0.6, 1.5]}, "relaxation_volume_Å3": {"r²SCAN": -10.9, "HSE06": -8.2, "PBEsol": -13.7}, "relaxation_volume_with_the_Fermi_level_at_the_conduction_band_Å3": {"r²SCAN": -29.6, "HSE06": -28.5, "PBEsol": -31.2}}, "saddle": {"charge": -2, "net_spin_μB": 1, "structure_in_r²SCAN": {"point_group_within_0.04_Å": "m", "in_words": "One Cu has 4 S at 2.25 to 2.37 Å and 1 Zn at 2.79 Å, and lies on a site of Zn, which in the perfect crystal has 4 neighbours at a mean 2.33 Å. One Zn lies between the sites, with 1 S at 2.21 Å and 1 Cu at 2.79 Å. A site of Zn, which in the perfect crystal has 4 neighbours at a mean 2.33 Å, is empty, with 4 S at 2.23 to 2.43 Å from its middle. A second has the same distances. The largest moments, in μB, are 0.36 on Cu, 0.14 on S, 0.14 on S and 0.13 on S.", "nearest_atoms_Å": ["Zn -0.16 0.31 0.31", "Cu 1.89 -1.03 -1.03", "S -2.37 0.34 0.34", "S -2.15 -2.28 2.98", "S -2.15 2.98 -2.28", "S 3.16 -2.34 -2.34", "S 0.50 0.38 2.89", "S 0.54 0.32 -2.25", "S 0.54 -2.25 0.32", "S 0.50 2.89 0.38", "S 3.21 0.37 0.37"]}, "Bader_charges_and_volumes_in_r²SCAN": "Cu +0.65 e and 12.9 Å³; Zn +1.02 e and 12.6 Å³", "elastic_dipole_eV": {"r²SCAN": [-5.1, -7.9, -7.9, 0.5, 1.7, 1.7], "HSE06": [-3.3, -6.3, -6.3, 0.7, 1.3, 1.3], "PBEsol": [-5.2, -10.8, -10.8, 3.2, 0.9, 0.9]}, "relaxation_volume_Å3": {"r²SCAN": -14.1, "HSE06": -11.3, "PBEsol": -18.2}, "relaxation_volume_with_the_Fermi_level_at_the_conduction_band_Å3": {"r²SCAN": -32.9, "HSE06": -31.6, "PBEsol": -35.6}}, "hop": {"largest_moves_between_its_ends": "Zn by (0.0, 2.6, -2.6) Å", "barrier_eV": {"r²SCAN": 1.29, "HSE06": 1.34, "PBEsol": 1.16}, "migration_dipole_eV": {"r²SCAN": [0.3, -2.5, -2.5, 0.5, 1.7, 1.7], "HSE06": [0.6, -2.5, -2.5, 0.7, 1.3, 1.3], "PBEsol": [1.5, -4.0, -4.0, 3.2, 0.9, 0.9]}, "migration_volume_Å3": {"r²SCAN": -3.2, "HSE06": -3.1, "PBEsol": -4.5}, "slopes_of_the_barrier": {"meV_per_%_of_biaxial_strain": {"(0 0 1), (0 1 0)": {"r²SCAN": -8, "HSE06": -10, "PBEsol": -24}, "(1 0 0)": {"r²SCAN": 53, "HSE06": 56, "PBEsol": 99}}, "meV_per_%_of_strain_under_uniaxial_stress": {"[1 1 0], [1 0 1]": {"r²SCAN": -20, "HSE06": -18, "PBEsol": -21}, "[1 -1 0], [1 0 -1]": {"r²SCAN": 12, "HSE06": 7, "PBEsol": -3}, "[0 1 1]": {"r²SCAN": 22, "HSE06": 22, "PBEsol": 20}, "[0 1 -1]": {"r²SCAN": 33, "HSE06": 36, "PBEsol": 82}}}, "classical_rates_with_an_assumed_prefactor_of_1e13_per_s": {"at_400_°C": {"log10_of_hops_per_s": {"r²SCAN": 3.4, "HSE06": 3.0, "PBEsol": 4.3}, "factor_at_1_GPa_of_pressure": {"r²SCAN": 1.4, "HSE06": 1.4, "PBEsol": 1.6}, "range_of_the_methods_in_decades": 1.4}}}, "agreement_of_the_methods": "Each of the defect's volumes and slopes has 3 methods. Of the 11 that aren't close to zero, they differ on the sign of 1 (the uniaxial slope for the barrier on [1 -1 0]), and their range is a median 38% of the largest size.", "series_in_r²SCAN": {"hydrostatic_pressure": {"volume_change_%": [-1.5, 0.0, 1.5], "pressure_GPa": [1.22, 0.0, -1.14], "lowest_form": {"mean_distance_from_Cu_to_its_4_nearest_S_Å": [2.281, 2.292, 2.304], "mean_distance_from_an_empty_site_of_Zn_to_its_neighbours_Å": [2.247, 2.288, 2.33]}, "saddle": {"mean_distance_from_Cu_to_its_4_nearest_S_Å": [2.279, 2.288, 2.297], "mean_distance_from_an_empty_site_of_Zn_to_its_neighbours_less_any_that_has_left_its_site_Å": [2.289, 2.317, 2.345]}, "barrier_eV": [1.265, 1.289, 1.312]}, "biaxial_strain_on_(0 0 1)_unless_another_is_named": {"strain_%": [-2.0, -1.0, 0.0, 1.0, 2.0], "stress_GPa": [-2.03, -0.98, 0.0, 0.92, 1.78], "volume_change_per_unit_strain": 0.8, "lowest_form": {"plane": ["(0 0 1)", "(0 0 1)", null, "(0 1 0)", "(0 1 0)"], "mean_distance_from_Cu_to_its_4_nearest_S_Å": [2.283, 2.287, 2.292, 2.299, 2.306], "mean_distance_from_an_empty_site_of_Zn_to_its_neighbours_Å": [2.242, 2.264, 2.288, 2.309, 2.331]}, "saddle": {"plane": ["(1 0 0)", "(1 0 0)", null, "(0 0 1)", "(0 0 1)"], "mean_distance_from_Cu_to_its_4_nearest_S_Å": [2.289, 2.282, 2.288, 2.303, 2.305], "mean_distance_from_an_empty_site_of_Zn_to_its_neighbours_less_any_that_has_left_its_site_Å": [2.279, 2.303, 2.317, 2.322, 2.343]}, "barrier_eV": [1.071, 1.246, 1.289, 1.213, 1.155]}, "uniaxial_stress_along_[1 1 0]_unless_another_is_named": {"strain_%": [-1.0, 0.0, 1.0], "stress_GPa": [-0.99, 0.0, 0.96], "volume_change_per_unit_strain": 0.41, "lowest_form": {"direction": ["[1 -1 0]", null, "[0 1 -1]"], "mean_distance_from_Cu_to_its_4_nearest_S_Å": [2.29, 2.292, 2.296], "mean_distance_from_an_empty_site_of_Zn_to_its_neighbours_Å": [2.274, 2.288, 2.299]}, "saddle": {"direction": ["[0 1 -1]", null, "[1 1 0]"], "mean_distance_from_Cu_to_its_4_nearest_S_Å": [2.286, 2.288, 2.291], "mean_distance_from_an_empty_site_of_Zn_to_its_neighbours_less_any_that_has_left_its_site_Å": [2.308, 2.317, 2.325]}, "barrier_eV": [1.277, 1.289, 1.275]}}, "run_times": ["r²SCAN relaxation and search for lower states of the perfect supercell, in the DFT code (256 atoms): 191 s on 32 vCPUs (AMD EPYC).", "r²SCAN relaxation and search for lower states, in the DFT code (255 atoms): 662 s on 32 vCPUs (Intel Xeon).", "r²SCAN relaxations and searches for lower states under strain of the perfect supercell, in the DFT code, 7 runs (256 atoms): 303 to 923 s each on 32 vCPUs (AMD EPYC, Intel Xeon).", "r²SCAN relaxations and searches for lower states under strain, in the DFT code (255 atoms): 3,236 s on 32 vCPUs (Intel Xeon).", "r²SCAN saddle search and search for lower states, in the DFT code (255 atoms): 3,780 s on 32 vCPUs (AMD EPYC).", "r²SCAN saddle searches and searches for lower states under strain, in the DFT code (255 atoms): 6,172 s on 32 vCPUs (Intel Xeon).", "HSE06 relaxation and search for lower states of the perfect supercell, in the DFT code (256 atoms): 50 s on one H200.", "HSE06 relaxation and search for lower states, in the DFT code (255 atoms): 98 s on one H100.", "HSE06 saddle search and search for lower states, in the DFT code (255 atoms): 101 s on one H100.", "PBEsol relaxation and search for lower states of the perfect supercell, in the DFT code (256 atoms): 278 s on 16 vCPUs (Intel Xeon).", "PBEsol relaxation and search for lower states, in the DFT code (255 atoms): 687 s on 16 vCPUs (AMD EPYC 9755).", "PBEsol saddle search and search for lower states, in the DFT code (255 atoms): 1,720 s on 16 vCPUs (Intel Xeon)."]}